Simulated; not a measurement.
{"formula": "C7H2BrCl2N", "space_group": "P2_1/c", "property": "band gap", "method": {"name": "HSE06, without phonons or spin–orbit coupling, but for the values that name the coupling", "program": "dft", "known_error": "In our tests on crystals of molecules or rare-gas atoms, HSE06's gap was 2 to 4.6 eV narrower than our G₀W₀'s and 3.8 narrower than one measured band gap, though 0.3 above one edge of absorption."}, "values": {"band_gap_eV": 4.24, "gap_type": "direct", "valence_top_at": "Γ", "conduction_bottom_at": "Γ", "least_direct_gap_eV": 4.24, "band_gap_with_spin_orbit_eV": 4.23}, "structure": {"cell": {"a": 3.831, "b": 11.681, "c": 17.651, "beta": 96.34}, "sites": [["C", "4e", 0.0333, 0.2189, 0.4514], ["C", "4e", 0.0644, 0.1681, 0.3813], ["C", "4e", 0.0619, 0.7273, 0.1843], ["C", "4e", 0.1219, 0.6742, 0.5427], ["C", "4e", 0.224, 0.665, 0.681], ["C", "4e", 0.248, 0.6174, 0.6087], ["C", "4e", 0.3626, 0.6074, 0.7483], ["H", "4e", 0.1398, 0.6353, 0.4878], ["H", "4e", 0.1888, 0.0855, 0.3767], ["N", "4e", 0.4824, 0.5604, 0.8027], ["Br", "4e", 0.2178, 0.1458, 0.5421], ["Cl", "4e", 0.0079, 0.6706, 0.2717], ["Cl", "4e", 0.4287, 0.0169, 0.1027]], "relaxed_in": "r²SCAN+rVV10", "starting_structure": "a measured one from the Crystallography Open Database"}, "ground_state": {"method": "r²SCAN+rVV10", "program": "dft", "energy_above_hull_meV_per_atom": 290, "band_gap_eV": 3.49, "magnetic_order": "none"}, "notes_on_the_results": {"notes": ["The gap with spin–orbit coupling is HSE06's, less the 0.01 eV that the coupling takes from the gap in r²SCAN on this structure."]}, "run_times": {"this_property": ["HSE06 single point with band energies (52 atoms, 10 k-points, bands at 6 k-points): 40 s on 32 vCPUs (Intel Xeon).", "r²SCAN single point, 2 runs (52 atoms): 15 s (12 k-points) and 33 s (60 k-points) on 16 vCPUs (Intel Xeon).", "r²SCAN single point with band energies, 2 runs (52 atoms, 12 k-points): 7 s (bands at 10 k-points) and 36 s (bands at 40 k-points) on 16 vCPUs.", "r²SCAN+SOC single point with band energies (52 atoms, 12 k-points, with a search for the band edges over many further k-points): 35 s on 16 vCPUs (AMD EPYC).", "Together these used 55 vCPU-minutes.", "Of these, the runs added for a study of the band edges with spin–orbit coupling (methods run: r²SCAN, r²SCAN+SOC) used 34 vCPU-minutes.", "A calculation may also rest on runs that weren't added for it."]}}